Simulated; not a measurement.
{"material": "amorphous C₅₄H₂₅Si₂₁ at 2.129 g/cm³", "family": "covalent amorphous films", "design": {"base": "C", "second": "Si", "second_percent": 21, "third": "H", "third_percent": 25, "fourth": null, "fourth_percent": 0, "packing": 84}, "nominal_atomic_percent": {"C": 54.0, "H": 25.0, "Si": 21.0}, "method": "One cell of this glass, which learned potentials quenched from the melt and DFT then relaxed. One cell's values scatter about the glass's. Springs hindered gas molecules from forming while it was hot, and where there is Si they also hinder any O from bonding to C or H. The density is an input. So fast a quench leaves far more dangling bonds than a real film has, and the composition may really crystallise or unmix. VASP then calculated the cells in r²SCAN+rVV10 at one k-point, without spin. A cell counts as relaxed if no force is over 0.15 eV/Å. A learned potential proposes how the ions follow a strain or a field, and directions in which it slides are pinned. That can leave one cell's modulus a fifth too high. The moduli are Voigt's averages, an upper bound. Neighbours are counted within 0.4 Å of the sum of their covalent radii but not across four-membered rings, and their means are over the atoms other than hydrogen. The mean bond length averages each kind of bond's median, and leaves out bonds to hydrogen. The formation energy is from the elements' crystals and molecules, whose runs had their own cutoff and k-meshes, with no correction. The electrons' responses are plain r²SCAN's. The spectrum is of independent electrons on a finer mesh, with the empty bands raised by HSE06's shift. The index is at 633 nm, from ε∞ in a finite field, with that spectrum's dispersion. A defect's absorption can pull a cell's index below √ε∞.", "check_against_measurements": {"summary": "Against measurements on deposited films, at their measured densities, this method's mean error, and its root-mean-square error in a change, were: Young's modulus 15% high and 31% (9 cases, and 4 with no value); index 31% high and 76% (10 cases, and 7 with no value); dielectric constant κ 4% low and 23% (13 cases, and 1 with no value). Over amorphous materials of all sorts, they were 1% high and 2% for 50 bond lengths, and 1% high and 13% for 53 coordination numbers. The index did no better than predicting no change. No formation energy or thermal conductivity was compared.", "properties": {"Young's modulus": {"bar": "missed, with an error in a change of 31%, against a bar of 22% and 143% for predicting no change", "least_change_taken_as_resolved": "37%"}, "dielectric constant κ": {"bar": "missed, with an error in a change of 23%, against a bar of 15% and 40% for predicting no change", "least_change_taken_as_resolved": "27%"}, "mean bond length": {"bar": "missed, with an error in a change of 2.7% among films, against a bar of 2% and 22% for predicting no change", "least_change_taken_as_resolved": "4%"}, "mean coordination number": {"bar": "missed, with an error in a change of 13% (15% among films), against a bar of 10% and 69% for predicting no change", "least_change_taken_as_resolved": "17%"}}, "failed": {"refractive index": "an error in a change of 76%, against a bar of 3.5% and 18% for predicting no change"}}, "atoms_in_the_cell": {"C": 65, "H": 30, "Si": 25}, "density_g_per_cm3": 2.129, "youngs_modulus_gpa": 140.409, "mean_coordination": 3.578, "mean_bond_length_angstrom": 1.744, "formation_energy_ev_per_atom": 0.264, "pressure_gpa": 3.063, "bulk_modulus_gpa": 98.639, "shear_modulus_gpa": 55.596, "failures": [], "structure_from_the_learned_potential": {"cubic_cell_side_angstrom": 10.568, "positions_angstrom": {"C": [[4.718, 4.134, 1.615], [10.39, 2.986, 1.904], [0.04, 6.534, 4.286], [6.442, 0.243, 7.959], [0.697, 0.393, 2.303], [7.287, 0.907, 8.978], [1.633, 9.929, 1.821], [7.905, 5.384, 0.71], [9.174, 6.896, 2.138], [2.167, 5.138, 7.928], [4.872, 7.551, 4.956], [4.022, 9.642, 6.676], [0.255, 4.674, 9.153], [0.668, 0.454, 3.689], [6.215, 6.879, 6.92], [4.203, 3.247, 7.163], [5.496, 7.834, 6.178], [5.809, 3.407, 9.998], [3.933, 9.301, 10.453], [8.693, 5.612, 1.841], [6.747, 8.443, 8.711], [0.016, 1.39, 4.664], [3.403, 2.94, 8.242], [7.962, 2.174, 6.524], [7.574, 6.391, 10.413], [8.495, 3.557, 9.192], [6.151, 9.463, 7.917], [5.204, 9.022, 6.926], [8.75, 0.139, 1.163], [1.815, 6.442, 10.138], [3.741, 6.341, 1.332], [1.642, 10.091, 4.123], [2.282, 0.69, 6.315], [10.191, 7.155, 3.161], [6.623, 0.188, 4.859], [6.679, 6.061, 9.249], [3.775, 8.309, 4.522], [7.522, 1.024, 3.995], [8.711, 7.975, 1.343], [1.219, 3.623, 9.696], [6.629, 7.118, 8.218], [5.184, 9.578, 1.962], [3.11, 8.304, 3.227], [3.346, 9.282, 5.491], [7.936, 7.704, 0.185], [4.672, 5.574, 1.943], [2.687, 4.073, 8.957], [3.54, 4.649, 10.11], [3.113, 0.041, 7.464], [2.29, 10.161, 5.311], [3.031, 5.79, 0.18], [4.353, 8.818, 1.207], [3.449, 7.752, 1.815], [7.56, 2.937, 1.906], [8.807, 9.36, 1.963], [4.907, 2.408, 6.117], [10.363, 1.229, 8.083], [2.165, 9.305, 3.067], [9.51, 4.576, 8.775], [3.148, 6.17, 7.39], [0.474, 7.11, 8.211], [9.296, 3.767, 4.341], [7.417, 8.73, 9.909], [4.667, 4.002, 0.113], [1.132, 5.868, 8.817]], "H": [[3.743, 5.847, 6.545], [1.146, 7.966, 8.288], [6.196, 5.868, 6.543], [9.66, 9.416, 2.626], [1.195, 9.273, 1.055], [1.012, 6.553, 0.311], [5.673, 10.519, 4.377], [2.083, 7.466, 9.886], [2.607, 7.04, 7.022], [10.254, 0.135, 8.095], [2.401, 9.895, 7.924], [10.127, 7.371, 8.748], [0.214, 8.032, 2.931], [2.5, 7.932, 1.313], [4.772, 9.578, 9.819], [2.398, 2.79, 1.347], [5.22, 6.701, 4.394], [3.742, 3.763, 1.971], [4.267, 4.306, 6.952], [3.285, 8.63, 9.902], [4.788, 4.859, 4.93], [7.964, 9.38, 2.674], [7.059, 9.793, 5.16], [5.462, 9.227, 2.945], [0.238, 7.021, 7.154], [5.652, 6.06, 9.677], [1.446, 5.022, 1.696], [5.336, 5.995, 2.684], [3.83, 6.512, 8.173], [0.881, 7.049, 4.751]], "Si": [[10.288, 1.306, 1.095], [8.892, 5.539, 7.246], [3.22, 2.118, 5.41], [1.317, 4.074, 6.449], [8.785, 1.98, 4.865], [8.935, 3.962, 2.576], [5.673, 3.67, 4.864], [2.429, 3.965, 4.29], [0.378, 2.979, 3.727], [8.62, 1.989, 8.224], [7.709, 10.4, 10.323], [3.389, 1.236, 8.916], [6.349, 1.218, 6.384], [0.704, 1.702, 6.478], [7.59, 1.159, 2.241], [7.52, 3.658, 0.237], [7.423, 3.948, 6.382], [3.063, 0.283, 0.635], [1.275, 3.722, 1.041], [10.055, 5.113, 5.325], [0.846, 1.732, 9.576], [5.641, 1.559, 9.814], [5.302, 0.82, 1.525], [5.825, 2.971, 2.622], [6.726, 4.273, 8.573]]}}, "structure_relaxed_by_dft": {"cubic_cell_side_angstrom": 10.568, "positions_angstrom": {"C": [[4.714, 4.03, 1.62], [10.41, 2.984, 1.889], [0.123, 6.536, 4.215], [6.314, 0.344, 8.059], [0.774, 0.424, 2.252], [7.348, 0.948, 8.989], [1.753, 9.986, 1.773], [7.833, 5.413, 0.724], [9.196, 6.891, 2.105], [2.166, 5.155, 7.952], [4.877, 7.579, 4.985], [3.966, 9.661, 6.704], [0.23, 4.72, 9.153], [0.668, 0.444, 3.64], [6.241, 6.932, 6.921], [4.153, 3.227, 7.217], [5.503, 7.898, 6.188], [5.784, 3.362, 9.972], [4.0, 9.217, 10.483], [8.668, 5.614, 1.83], [6.758, 8.507, 8.692], [10.529, 1.365, 4.615], [3.366, 2.909, 8.298], [7.897, 2.227, 6.493], [7.536, 6.423, 10.417], [8.471, 3.61, 9.18], [6.105, 9.508, 7.952], [5.17, 9.066, 6.961], [8.807, 0.153, 1.181], [1.794, 6.409, 10.206], [3.743, 6.265, 1.409], [1.658, 10.093, 4.084], [2.221, 0.684, 6.306], [10.267, 7.135, 3.077], [6.59, 0.222, 4.852], [6.639, 6.106, 9.254], [3.769, 8.319, 4.537], [7.373, 1.164, 3.956], [8.732, 7.977, 1.321], [1.172, 3.651, 9.665], [6.607, 7.17, 8.227], [5.314, 9.457, 1.944], [3.143, 8.305, 3.237], [3.319, 9.287, 5.504], [7.946, 7.726, 0.163], [4.666, 5.478, 2.006], [2.648, 4.069, 8.981], [3.511, 4.611, 10.134], [3.0, 0.014, 7.479], [2.25, 10.147, 5.301], [3.017, 5.738, 0.226], [4.437, 8.709, 1.228], [3.503, 7.694, 1.853], [7.578, 2.957, 1.895], [8.875, 9.352, 1.954], [4.865, 2.442, 6.119], [10.261, 1.255, 8.007], [2.216, 9.32, 3.037], [9.48, 4.643, 8.766], [3.163, 6.18, 7.427], [0.501, 7.157, 8.26], [9.314, 3.788, 4.315], [7.487, 8.775, 9.882], [4.649, 3.938, 0.119], [1.136, 5.896, 8.845]], "H": [[3.774, 5.851, 6.593], [1.218, 7.985, 8.286], [6.145, 5.917, 6.558], [9.766, 9.375, 2.576], [1.309, 9.33, 1.001], [0.973, 6.435, 0.379], [5.633, 10.5, 4.398], [2.02, 7.461, 10.032], [2.634, 7.06, 7.051], [10.128, 0.158, 8.056], [2.275, 9.842, 7.884], [10.199, 7.459, 8.856], [0.329, 7.973, 2.781], [2.57, 7.9, 1.328], [4.818, 9.465, 9.811], [2.373, 2.665, 1.239], [5.236, 6.722, 4.432], [3.727, 3.667, 1.982], [4.216, 4.29, 7.02], [3.286, 8.587, 9.954], [4.732, 4.962, 5.03], [8.063, 9.364, 2.704], [7.113, 9.854, 5.106], [5.629, 9.113, 2.924], [0.192, 7.062, 7.216], [5.611, 6.099, 9.681], [1.526, 4.948, 1.748], [5.318, 5.878, 2.777], [3.827, 6.515, 8.236], [1.025, 7.002, 4.627]], "Si": [[10.328, 1.317, 1.056], [8.879, 5.558, 7.189], [3.174, 2.139, 5.431], [1.326, 4.079, 6.414], [8.738, 2.033, 4.833], [8.963, 3.961, 2.537], [5.6, 3.772, 4.897], [2.425, 3.967, 4.251], [0.391, 2.95, 3.717], [8.585, 2.044, 8.183], [7.865, 10.416, 10.266], [3.096, 1.2, 8.973], [6.291, 1.236, 6.401], [0.639, 1.687, 6.432], [7.58, 1.18, 2.185], [7.48, 3.672, 0.24], [7.33, 3.996, 6.41], [3.229, 0.26, 0.609], [1.294, 3.689, 1.023], [10.083, 5.145, 5.272], [0.786, 1.755, 9.461], [5.658, 1.471, 9.725], [5.375, 0.716, 1.49], [5.87, 2.94, 2.71], [6.681, 4.288, 8.588]]}}, "run_times": ["melt and quenches on learned NEPs in LAMMPS, and an anneal on PET-MAD-S 1.6, 6 runs (119 to 121 atoms): 3,969 to 8,143 s each on 4 vCPUs (AMD EPYC, Intel Xeon).", "r²SCAN+rVV10 relaxation in VASP, 4 runs (119 to 120 atoms): 589 to 1,353 s each on 16 vCPUs (AMD EPYC).", "r²SCAN response to a field in VASP, with no result: 86 s on 16 vCPUs (AMD EPYC).", "r²SCAN+rVV10 elastic constants in VASP, 4 runs (119 to 120 atoms): 676 to 1,353 s each on 16 vCPUs (AMD EPYC, Intel Xeon).", "HSE06 levels in VASP, 2 runs (119 to 120 atoms): 63 to 155 s each on 16 vCPUs (AMD EPYC, Intel Xeon).", "r²SCAN optical spectrum in VASP, 2 runs (119 to 120 atoms): 395 to 513 s each on 16 vCPUs (AMD EPYC).", "r²SCAN response to a field in VASP (119 atoms): 2,226 s on 16 vCPUs (AMD EPYC).", "r²SCAN response to a field in VASP (again, by damped steps, as the Born charges had missed their sum rule) (119 atoms): 6,524 s on 16 vCPUs (AMD EPYC).", "r²SCAN+rVV10 force constants in VASP (119 atoms): 693 s on 16 vCPUs (AMD EPYC)."]}